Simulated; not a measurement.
{"formula": "Tl2BiScS4", "space_group": "P2/m", "property": "orbital make-up of the electronic states", "method": {"name": "r²SCAN+rVV10, with Löwdin's projections of the states", "program": "our DFT code", "known_error": "In our tests on 61 crystals, our DFT code and VASP agreed within 0.05 eV on a centre and 1 point on a share nine times in ten, but another choice of orbitals often changes a share by 10 to 60% of itself, and typically moves a centre by 0.1 eV, or by 0.3 for an early metal's d and 0.7 for a metal's p."}, "notes": ["Our DFT code projects the states on free atoms' orbitals, made orthogonal by Löwdin's method, and our own script averages over energy, so counts and shares are approximate.", "A shell's centre is the mean energy of the middle 80% of its filled states, over all its element's atoms, and its marks are the means around their 10% and 90% points. Its count includes its share of the bonds, so a formally empty shell has one too.", "Energies are from the valence-band top, and states are counted down to −17 eV. A shell may have gaps between its marks, so its centre is a mean and needn't be a level. Weight in a distant band can pull a mark far out, and the centre too.", "The shares of the highest filled and the lowest empty state are means over any states that are degenerate with them. Those within 0.3 eV can differ, since a flatter band nearby can outweigh that state.", "The rest of the states lies in shells that aren't named, such as most elements' outer s, or in no orbital, as between the atoms. Most metals' empty p shells aren't projected on, so their neighbours' counts and shares take in part of that weight.", "The d shell of Sc is wide enough to take in part of the neighbours' states, so its weight in the filled states can be too high.", "These states are calculated without spin–orbit coupling, which would split Bi 6p and Tl 6p.", "The remaining notes are on the crystal's structure and ground state.", "Without spin–orbit coupling, the gap in r²SCAN+rVV10 of a compound of Pb, Bi or Po can be far wider than the real one, as it is in PbTe and Bi₂Te₃.", "With spin–orbit coupling a gap in r²SCAN+rVV10 is usually too narrow, so it needn't be nearer the real one than the gap without."], "structure": {"cell": {"a": 6.872, "b": 3.921, "c": 7.717, "beta": 106.79}, "sites": [["Tl", "1a", 0, 0, 0], ["Tl", "1e", 0.5, 0.5, 0], ["Bi", "1f", 0, 0.5, 0.5], ["Sc", "1g", 0.5, 0, 0.5], ["S", "2m", 0.2544, 0, 0.704], ["S", "2n", 0.2855, 0.5, 0.3057]], "relaxed_in": "r²SCAN+rVV10", "starting_structure": "a calculated one from the Alexandria database"}, "values": {"filled_shells": {"Tl 6s": {"electrons_per_atom": 1.9, "centre_eV": -4.74, "lower_mark_eV": -6.4, "upper_mark_eV": -1.2}, "Tl 6p": {"electrons_per_atom": 1.0, "centre_eV": null, "lower_mark_eV": null, "upper_mark_eV": -1.8}, "Bi 6s": {"electrons_per_atom": 2.0, "centre_eV": -10.19, "lower_mark_eV": -14.1, "upper_mark_eV": -2.3}, "Bi 6p": {"electrons_per_atom": 2.1, "centre_eV": null, "lower_mark_eV": null, "upper_mark_eV": -2.5}, "Sc 3d": {"electrons_per_atom": 1.6, "centre_eV": null, "lower_mark_eV": null, "upper_mark_eV": -1.1}, "S 3p": {"electrons_per_atom": 4.7, "centre_eV": -2.71, "lower_mark_eV": -5.0, "upper_mark_eV": -1.1}}, "shares_within_0.3_eV_of_the_valence_band_top_percent": {"S 3p": 71, "Tl 6s": 19, "Sc 3d": 2, "Bi 6s": 2, "Bi 6p": 2, "Tl 6p": 1, "the rest": 3}, "shares_within_0.3_eV_of_the_conduction_band_bottom_percent": {"Tl 6p": 53, "Bi 6p": 20, "S 3p": 7, "Sc 3d": 2, "Tl 6s": 1, "the rest": 18}, "shares_of_the_highest_filled_state_percent": {"S 3p": 77, "Tl 6s": 19, "Bi 6p": 2, "the rest": 2}, "shares_of_the_lowest_empty_state_percent": {"Tl 6p": 54, "Bi 6p": 21, "S 3p": 6, "the rest": 19}}, "ground_state": {"method": "r²SCAN+rVV10", "program": "our DFT code", "energy_above_hull_meV_per_atom": 15, "magnetic_order": "none"}, "notes_on_the_results": {"notes": ["Part of Tl 6p lies far down, among the s bands, which pull its lower mark down to −13.0 eV, and can pull its centre too, which comes out at −5.36 eV, so neither is given as a value.", "Part of Bi 6p lies far down, among the s bands, which pull its lower mark down to −12.8 eV, and can pull its centre too, which comes out at −4.96 eV, so neither is given as a value.", "Part of Sc 3d lies far down, among the s bands, which pull its lower mark down to −9.8 eV, and can pull its centre too, which comes out at −3.03 eV, so neither is given as a value."]}, "run_times": {"this_property": ["Our DFT code, r²SCAN+rVV10 single point with density of states (8 atoms, 160 k-points, 1,008-point k-mesh for the density of states): 31 s on 16 vCPUs (Intel Xeon)."]}}